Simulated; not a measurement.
{"formula": "YNiSb", "space_group": "F-43m", "property": "point defect", "of": {"defect": "Sb vacancy"}, "method": {"name": "HSE06 supercell at one k-point, with the atoms held where r²SCAN left them after a search in PBEsol, and corrected for its size", "program": "VASP 6.6.1, with our DFT code for the band gap and the permittivities, and pydefect 0.10.1 for the correction"}, "notes": ["This method can miss carriers that trap themselves on low-spin Co in its oxides, so it may miss one on Ni here, and a shallow level may in truth be deep.", "A shallow level's depth isn't the hybrid's own, since the model takes its mass and permittivity from the study in r²SCAN."], "caution": "The crystal's structure or ground state is in some doubt; see the notes after the results.", "values": {"host_band_gap_eV": 0.44, "stable_charges": [1, 0], "transition_levels": [{"charges": "+1/0", "above_valence_band_eV": 0.41, "below_conduction_band_eV": 0.03, "kind": "shallow donor"}]}, "structure": {"cell": {"a": 6.33}, "sites": [["Y", "4a", 0, 0, 0], ["Ni", "4c", 0.25, 0.25, 0.25], ["Sb", "4b", 0.5, 0.5, 0.5]], "relaxed_in": "r²SCAN", "starting_structure": "a measured one from the Crystallography Open Database"}, "ground_state": {"method": "r²SCAN", "program": "our DFT code", "energy_above_hull_meV_per_atom": 0, "magnetic_order": "none"}, "notes_on_the_results": {"notes": ["Charges from +3 to −1 were calculated, in a supercell of 48 atoms whose images lie 11.0 Å apart. There, at one mean-value k-point, away from Γ, VASP relaxed 13 defect structures with PBEsol, and then, with r²SCAN, the best at each charge that the defect held. A relaxation stops, often at its first step in the second functional, once it is predicted to gain under 4 meV more in the first or 8 meV in the second, and that gain is counted. One that runs out of steps may have up to 50 meV left. The size correction (after Kumagai and Oba) uses a static permittivity of 19.7.", "VASP then ran HSE06 on two of the defect's structures and on the perfect cell, with the atoms held. Those are the states that were stable in r²SCAN or might become so, and the hybrid hasn't tested any other charge. The valence-band top is the perfect cell's highest level, moved by r²SCAN's step from its k-point to the true top, and the gap of 0.4 eV is HSE06's by our DFT code. These values leave out spin–orbit coupling, which narrows the ground state's gap by 0.04 eV.", "As the Fermi level rises through the gap, the defect's charge goes from +1 to 0. (+1/0) is shallow: no deeper state of its electron was found, and a hydrogen-like model with a calculated band mass of 0.76 free-electron masses binds it by roughly 0.027 eV. No negative state was found to be stable in the gap.", "Counting from the valence-band top, the study from r²SCAN's energies, in the same gap, has (+1/0) at 0.21 eV.", "At a charge of +1, its 4 nearest Ni (at first 2.74 Å away) move about 0.25 Å outwards, and its 6 nearest Y (at first 3.17 Å away) move about 0.05 Å inwards.", "The remaining notes are on the crystal's structure and ground state.", "Without spin–orbit coupling, a narrow gap in r²SCAN of a compound of Sb, Te, Hg or Tl can be too wide as well as too narrow."], "on_the_method": {"known_error": "This sort of defect wasn't checked systematically, but donors' levels deeper than 0.1 eV were 0.3 eV from measured ones on average, and anion vacancies' 0.5 eV."}}, "run_times": {"this_property": ["Our DFT code, r²SCAN single point (3 atoms, 5×5×5 k-mesh): 6 s on 4 vCPUs (AMD EPYC).", "Our DFT code, HSE06 single point with band energies (3 atoms, 6×6×6 k-mesh, bands at 1 k-point): 15 s on 16 vCPUs (AMD EPYC).", "Our DFT code, r²SCAN single point with band energies (3 atoms, 7×7×7 k-mesh, bands at 4 k-points): 5 s on 4 vCPUs (AMD EPYC).", "Our DFT code, r²SCAN DFPT Γ-point phonons, permittivity and Born charges with their ground state (3 atoms, 7×7×7 k-mesh, further k-points of its own for the field's response): 22 s on 4 vCPUs (AMD EPYC).", "pydefect, finite-size charge corrections, 17 runs: 2 to 3 s each on 4 vCPUs (AMD EPYC), summing to 39 s.", "Its runs, timed or not, include those on the perfect crystal, and the semilocal search for the defect's structures."]}}